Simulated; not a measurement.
{"material": "CrSi on GaSb(001)", "family": "semiconductors under one contact", "design": {"semiconductor": "GaSb", "face": "(001)", "contact": "CrSi"}, "name": "CrSi on GaSb(001)", "semiconductor": "GaSb", "semiconductor_face": "(001)", "contact": "CrSi", "contact_structure": "FeSi type", "contact_space_group": "P2_13", "spin": "collinear, started from parallel moments", "terminating_element": null, "segregated_element": null, "method": "Periodic cells of alternating semiconductor and contact, each with two interfaces and its own orientation of the contact, which takes the strain. The learned potential PET-MAD chose each cell's endings and arrangement. Our DFT code then relaxed all but the semiconductor's middle in r²SCAN (PAW, 480 eV). A barrier joins r²SCAN's Fermi level to the bulk's HSE06 band edges through the electrostatic potential in that middle, with spin–orbit coupling in the valence edge. It and the interface energy are means of the cell's two interfaces. The interface energy is against the bulk semiconductor and the strained contact, whose strain energy is r²SCAN's, at the chemical potentials given, which are in the middle of any range that is left free, and against the pure element for any added atoms. What any stress in that crystal adds to their difference is taken out. The comparison with measurements doesn't test that strain energy. The interface energy with no reservoir has each cell at the potentials that favour it least, of those that the two crystals allow. A relaxation has settled once its forces are under 0.12 eV/Å and the next step promises under 0.03 eV, or once they are under 0.35 eV/Å and two steps have gained under 0.03 eV.", "check_against_measurements": {"summary": "The calculated electron barriers were compared with 84 published values, for cleanly laid metals and a few silicides on 16 semiconductors, and their difference between two semiconductors under one contact was 0.42 eV off (root mean square), or 0.38 eV without two partly finished cases. Diamond, SiC, GaN and ZnO were then set aside, as their barriers had been 0.6 to 1.2 eV off in separate checks of changing the contact, and on the other eleven it was 0.30 eV off, against 0.58 eV for predicting none, with barriers that were 0.16 eV too low on average, and nearly 0.4 eV on ZnS, ZnTe and CdTe. The difference between two contacts on one III–V crystal was worse than predicting none, and so was that between two nitrides or other such compounds on Si or Ge. On Ge, counting a later comparison, six of the seven contacts that were calculated under 0.35 eV measure 0.49 to 0.60. The ordered alloys, InAs, GaSb, AlSb, AlP, BP, BAs, BeTe, CdSe, the polar faces of CdS, compound contacts on any of these but Si and Ge, hole barriers, interface energies and the effect of changing the face are unchecked.", "properties": {"electron barrier": {"bar": "missed, with an error in a change of 0.42 eV, against a bar of 0.40 and 1.50 for predicting no change, once two partly finished cases are counted", "least_change_taken_as_resolved": "0.45 eV"}}, "failed": {"a barrier's change between two contacts on one III–V crystal": "an error in a change of 0.22 eV, against a bar of 0.40 and 0.17 for predicting no change", "a barrier's change between two nitrides or other such compounds on Si or Ge": "an error in a change of 0.36 eV, against a bar of 0.40 and 0.26 for predicting no change"}}, "notes": ["with one cell, the barrier is that of the arrangement found, and another search could give a different one", "every interface is clean and at 0 K; the search lets the outer 3 to 4 Å of each crystal mix, which for a reactive metal can take up most or all of the contact, as that may be only 11 Å thick", "the search is short and can miss the lowest arrangement, and the barriers have no image lowering or band bending", "the k-mesh is shifted to leave out the zone's centre, so states at a band's very edge aren't sampled; a negative barrier means that the Fermi level lies in the band, and its size is rough", "VASP supplied the band edges' small steps from the k-mesh to the true extrema, and the spin–orbit shift"], "caution": "Some of these results are doubtful; see the notes after them.", "electron_barrier_eV": 0.23, "hole_barrier_eV": 0.31, "hse06_band_gap_eV": 0.54, "interface_energy_J_per_m2": 1.3, "interface_energy_with_no_reservoir_J_per_m2": 1.3, "values_are": "means over the cells", "cells_without_a_result": 0, "barrier_standard_error_eV": 0.33, "barrier_standard_error_is": "from the difference between a cell's two interfaces", "chemical_potentials_against_the_elements_eV": {"Ga": -0.23, "Sb": -0.23, "Cr": -0.29, "Si": -0.29}, "cells": [{"contact_face": "(100)", "contact_strains_percent": [-5.6, -5.6], "area_angstrom2": 37.6, "formula": "Cr22Ga14Sb14Si22", "electron_barrier_eV": 0.23, "hole_barrier_eV": 0.31, "interface_energy_J_per_m2": 1.3, "rough_electron_barriers_at_the_semiconductors_upper_and_lower_faces_from_the_field_in_its_middle_eV": [-0.1, 0.56], "k_mesh": [4, 4, 1], "largest_force_eV_per_angstrom": 0.104, "relaxation_settled": true, "thickest_mixed_layer_angstrom": 0.0, "contact_atoms": 44, "contact_atoms_over_3.6_angstrom_from_the_semiconductors": 28, "structure_from_the_learned_potential": {"lattice_angstrom": [[4.336, 4.336, 0.0], [-4.336, 4.336, 0.0], [-1.589, 0.673, 34.731]], "species": ["Si", "Si", "Cr", "Cr", "Si", "Si", "Cr", "Cr", "Cr", "Cr", "Si", "Si", "Sb", "Sb", "Ga", "Ga", "Sb", "Sb", "Ga", "Ga", "Sb", "Sb", "Ga", "Ga", "Sb", "Sb", "Ga", "Ga", "Sb", "Sb", "Ga", "Ga", "Sb", "Sb", "Ga", "Ga", "Sb", "Sb", "Ga", "Ga", "Si", "Si", "Cr", "Cr", "Si", "Si", "Cr", "Cr", "Cr", "Cr", "Si", "Si", "Si", "Si", "Cr", "Cr", "Cr", "Cr", "Si", "Si", "Si", "Si", "Cr", "Cr", "Cr", "Cr", "Si", "Si", "Si", "Si", "Cr", "Cr"], "cartesian_positions_angstrom": [[1.573, 6.445, -13.997], [1.573, 2.109, -13.997], [-0.642, 7.53, -14.035], [-0.642, 3.194, -14.034], [-0.49, 0.948, -12.918], [-0.49, 5.284, -12.918], [1.615, 4.202, -12.782], [-2.721, 4.202, -12.782], [2.186, 6.423, -11.723], [-2.15, 6.423, -11.723], [-0.032, 7.255, -11.606], [-0.032, 2.919, -11.606], [-2.134, 4.396, -10.032], [2.202, 4.395, -10.031], [-4.289, 4.342, -8.436], [0.047, 4.342, -8.436], [0.0, 2.172, -6.902], [0.0, 6.508, -6.902], [-2.168, 2.168, -5.366], [2.168, 2.168, -5.366], [-2.168, 4.336, -3.833], [2.168, 4.336, -3.833], [0.0, 0.0, -2.3], [0.0, 4.336, -2.3], [0.0, 2.168, -0.766], [0.0, 6.504, -0.766], [-2.168, 2.168, 0.766], [2.168, 2.168, 0.766], [-2.168, 4.336, 2.3], [2.168, 4.336, 2.3], [0.0, 0.0, 3.833], [0.0, 4.336, 3.833], [0.0, 2.168, 5.366], [0.0, 6.504, 5.366], [-2.17, 2.124, 6.897], [2.166, 2.124, 6.897], [-2.131, 4.297, 8.473], [2.205, 4.297, 8.473], [0.021, 5.102, 9.826], [0.021, 0.766, 9.826], [-0.181, 2.775, 11.179], [-0.181, 7.111, 11.179], [-2.372, 3.902, 11.241], [1.964, 3.902, 11.241], [2.25, 6.021, 12.202], [-2.086, 6.021, 12.202], [0.058, 4.88, 12.332], [0.058, 0.544, 12.332], [0.668, 2.709, 13.558], [0.668, 7.046, 13.558], [-1.558, 3.826, 13.619], [2.778, 3.826, 13.619], [0.677, 4.952, 14.672], [0.677, 0.616, 14.672], [-1.425, 1.693, 14.679], [-1.425, 6.03, 14.679], [2.108, 3.76, 15.964], [-2.229, 3.76, 15.964], [0.002, 2.772, 16.058], [0.002, 7.108, 16.059], [-2.198, 5.879, 16.988], [2.138, 5.879, 16.988], [-0.101, 4.894, 17.064], [-0.101, 0.558, 17.064], [0.765, 2.704, 18.351], [0.766, 7.04, 18.351], [-1.473, 3.7, 18.402], [2.863, 3.7, 18.402], [0.623, 4.922, 19.374], [0.623, 0.586, 19.374], [-1.48, 1.577, 19.458], [-1.48, 5.914, 19.458]]}, "structure_relaxed_in_r2scan": {"lattice_angstrom": [[4.336, 4.336, 0.0], [-4.336, 4.336, 0.0], [-1.521, 0.455, 34.966]], "species": ["Si", "Si", "Cr", "Cr", "Si", "Si", "Cr", "Cr", "Cr", "Cr", "Si", "Si", "Sb", "Sb", "Ga", "Ga", "Sb", "Sb", "Ga", "Ga", "Sb", "Sb", "Ga", "Ga", "Sb", "Sb", "Ga", "Ga", "Sb", "Sb", "Ga", "Ga", "Sb", "Sb", "Ga", "Ga", "Sb", "Sb", "Ga", "Ga", "Si", "Si", "Cr", "Cr", "Si", "Si", "Cr", "Cr", "Cr", "Cr", "Si", "Si", "Si", "Si", "Cr", "Cr", "Cr", "Cr", "Si", "Si", "Si", "Si", "Cr", "Cr", "Cr", "Cr", "Si", "Si", "Si", "Si", "Cr", "Cr"], "cartesian_positions_angstrom": [[1.451, 6.46, -13.984], [1.451, 2.124, -13.984], [-0.79, 7.484, -14.086], [-0.79, 3.148, -14.086], [-0.705, 0.932, -13.06], [-0.705, 5.268, -13.06], [1.438, 4.244, -12.951], [-2.898, 4.244, -12.952], [2.165, 6.44, -11.569], [-2.171, 6.44, -11.569], [-0.04, 7.221, -11.759], [-0.04, 2.884, -11.759], [-2.164, 4.313, -10.019], [2.172, 4.313, -10.018], [-4.32, 4.346, -8.417], [0.016, 4.346, -8.417], [-0.001, 2.176, -6.887], [-0.001, 6.512, -6.887], [-2.168, 2.168, -5.366], [2.168, 2.168, -5.366], [-2.168, 4.336, -3.833], [2.168, 4.336, -3.833], [0.0, 0.0, -2.3], [0.0, 4.336, -2.3], [0.0, 2.168, -0.766], [0.0, 6.504, -0.766], [-2.168, 2.168, 0.766], [2.168, 2.168, 0.766], [-2.168, 4.336, 2.3], [2.168, 4.336, 2.3], [0.0, 0.0, 3.833], [0.0, 4.336, 3.833], [0.0, 2.168, 5.366], [0.0, 6.504, 5.366], [-2.17, 2.15, 6.882], [2.166, 2.15, 6.882], [-2.201, 4.32, 8.421], [2.135, 4.32, 8.421], [-0.032, 4.787, 9.885], [-0.032, 0.451, 9.885], [-0.228, 2.428, 11.289], [-0.228, 6.764, 11.289], [-2.365, 3.61, 11.224], [1.971, 3.61, 11.224], [2.204, 5.727, 12.36], [-2.132, 5.727, 12.36], [-0.036, 4.607, 12.43], [-0.036, 0.271, 12.43], [0.688, 2.54, 13.634], [0.688, 6.876, 13.634], [-1.556, 3.553, 13.804], [2.78, 3.553, 13.803], [0.653, 4.776, 14.763], [0.653, 0.44, 14.763], [-1.455, 1.431, 14.819], [-1.455, 5.767, 14.819], [2.056, 3.6, 16.112], [-2.28, 3.6, 16.112], [-0.031, 2.584, 16.144], [-0.031, 6.92, 16.144], [-2.202, 5.726, 17.153], [2.134, 5.726, 17.153], [-0.113, 4.699, 17.21], [-0.113, 0.363, 17.21], [0.677, 2.537, 18.479], [0.677, 6.873, 18.479], [-1.557, 3.555, 18.557], [2.779, 3.555, 18.557], [0.622, 4.756, 19.528], [0.622, 0.42, 19.528], [-1.469, 1.434, 19.611], [-1.469, 5.77, 19.611]]}}], "notes_on_the_results": {"notes": ["at electron barriers under 0.20 eV the Fermi level is inside r²SCAN's own conduction band, whose electrons may hold the barrier up", "the calculated gap is 0.2 to 0.4 eV narrower than the measured one", "the learned potential has no spin; in r²SCAN the moments were started parallel, and some may have turned over; no other start was tried, though another order may lie lower, and the real crystal may be antiferromagnetic or nonmagnetic"]}, "run_times": ["structure search with the learned potential PET-MAD (72 atoms): 456 s on 16 vCPUs (AMD EPYC).", "r²SCAN relaxation in our DFT code (72 atoms): 981 s on 16 vCPUs (AMD EPYC).", "r²SCAN single point in our DFT code (72 atoms): 597 s on 16 vCPUs (AMD EPYC).", "r²SCAN relaxation of the bulk contact, strained and unstrained, in our DFT code (8 atoms): 607 s on 4 vCPUs (Intel Xeon)."]}